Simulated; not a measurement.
{"formula": "C4H10CdCl4F6N2", "space_group": "C2/c", "property": "infrared spectrum", "method": {"name": "r²SCAN+rVV10, from the harmonic vibrations at Γ and the Born charges, with the response to a field in r²SCAN", "program": "dft", "known_error": "In our tests of r²SCAN on 200 measured infrared and Raman lines of 41 crystals, half of the frequencies were within 1.6% and nine in ten within 7%, soft ones worst, but no intensity was compared with a measurement."}, "notes": ["By symmetry, the optical modes are 39Ag + 39Bg, seen in Raman spectra alone; and 41Au + 40Bu, seen in infrared spectra alone.", "Only a few kinds of bond are examined in naming a mode's motion, so it may also stretch others.", "The lines are at their harmonic, transverse frequencies. Stability away from Γ wasn't calculated. Intensities are areas, averaged over directions and for a mole of the formula as it's written. A relative one has the largest as 100, and is null where symmetry forbids the line. Brackets give the direction of the field that is absorbed. Only the main shares of the kinetic energy are given.", "Harmonic stretches of bonds to H lie several per cent above the real ones.", "The remaining notes are on the crystal's structure and ground state.", "The gap in r²SCAN+rVV10 is typically 20 to 30% too narrow, by our tests."], "caution": "Some of these results are doubtful; see the notes after them.", "structure": {"cell": {"a": 24.535, "b": 7.187, "c": 7.309, "beta": 87.7}, "sites": [["N", "8f", 0.1491, 0.2249, 0.4721], ["H", "8f", 0.094, 0.2208, 0.7002], ["H", "8f", 0.103, 0.4422, 0.5934], ["H", "8f", 0.1506, 0.2569, 0.3338], ["H", "8f", 0.1519, 0.0807, 0.482], ["H", "8f", 0.1831, 0.2826, 0.5305], ["Cd", "4c", 0.25, 0.25, 0], ["C", "8f", 0.05, 0.2609, 0.4556], ["C", "8f", 0.0991, 0.2933, 0.5697], ["Cl", "8f", 0.1459, 0.2088, 0.0286], ["Cl", "8f", 0.2374, 0.442, 0.6951], ["F", "8f", 0.004, 0.2997, 0.5518], ["F", "8f", 0.0471, 0.0843, 0.3962], ["F", "8f", 0.0521, 0.3708, 0.3061]], "relaxed_in": "r²SCAN+rVV10", "starting_structure": "a measured one from the Crystallography Open Database"}, "values": {"infrared_active_lines": 81, "strongest_line_cm-1": 3063, "its_intensity_km_per_mol": 3129, "total_intensity_km_per_mol": 12745, "highest_polar_longitudinal_frequency_cm-1": 3217, "lines": [{"frequency_cm-1": 17, "symmetry": "Bu (⊥ b)", "relative_intensity": 0, "raman_active": false, "kinetic_energy": "F 85%"}, {"frequency_cm-1": 32, "symmetry": "Bg", "relative_intensity": null, "raman_active": true, "kinetic_energy": "F 68%, C 15%", "motion": "turns C₂H₅NF₃ groups"}, {"frequency_cm-1": 40, "symmetry": "Bg", "relative_intensity": null, "raman_active": true, "kinetic_energy": "F 73%, C 17%", "motion": "shifts C₂H₅NF₃ groups"}, {"frequency_cm-1": 45, "symmetry": "Au (∥ b)", "relative_intensity": 0, "raman_active": false, "kinetic_energy": "F 54%, Cd 27%"}, {"frequency_cm-1": 46, "symmetry": "Bu (⊥ b)", "relative_intensity": 0, "raman_active": false, "kinetic_energy": "F 61%, Cd 18%"}, {"frequency_cm-1": 53, "symmetry": "Au (∥ b)", "relative_intensity": 0, "raman_active": false, "kinetic_energy": "F 80%", "motion": "turns C₂H₅NF₃ groups"}, {"frequency_cm-1": 53, "symmetry": "Bu (⊥ b)", "relative_intensity": 0, "raman_active": false, "kinetic_energy": "F 32%, Cl 27%, C 18%"}, {"frequency_cm-1": 54, "symmetry": "Ag", "relative_intensity": null, "raman_active": true, "kinetic_energy": "Cl 47%, F 20%, C 16%"}, {"frequency_cm-1": 58, "symmetry": "Ag", "relative_intensity": null, "raman_active": true, "kinetic_energy": "F 77%"}, {"frequency_cm-1": 60, "symmetry": "Bg", "relative_intensity": null, "raman_active": true, "kinetic_energy": "F 37%, Cl 28%, C 20%", "motion": "shifts C₂H₅NF₃ groups"}, {"frequency_cm-1": 61, "symmetry": "Au (∥ b)", "relative_intensity": 0, "raman_active": false, "kinetic_energy": "Cl 45%, F 20%"}, {"frequency_cm-1": 67, "symmetry": "Au (∥ b)", "relative_intensity": 0, "raman_active": false, "kinetic_energy": "F 30%, Cd 25%, Cl 24%"}, {"frequency_cm-1": 68, "symmetry": "Bu (⊥ b)", "relative_intensity": 0, "raman_active": false, "kinetic_energy": "Cd 39%, F 29%, Cl 23%"}, {"frequency_cm-1": 71, "symmetry": "Au (∥ b)", "relative_intensity": 0, "raman_active": false, "kinetic_energy": "Cd 48%, Cl 23%, F 21%"}, {"frequency_cm-1": 73, "symmetry": "Ag", "relative_intensity": null, "raman_active": true, "kinetic_energy": "Cl 43%, F 39%"}, {"frequency_cm-1": 79, "symmetry": "Au (∥ b)", "relative_intensity": 0, "raman_active": false, "kinetic_energy": "Cd 38%, Cl 26%, F 19%"}, {"frequency_cm-1": 79, "symmetry": "Bg", "relative_intensity": null, "raman_active": true, "kinetic_energy": "F 72%", "motion": "turns C₂H₅NF₃ groups"}, {"frequency_cm-1": 80, "symmetry": "Ag", "relative_intensity": null, "raman_active": true, "kinetic_energy": "F 74%", "motion": "shifts C₂H₅NF₃ groups"}, {"frequency_cm-1": 82, "symmetry": "Bu (⊥ b)", "relative_intensity": 0, "raman_active": false, "kinetic_energy": "Cd 34%, F 21%, Cl 18%"}, {"frequency_cm-1": 84, "symmetry": "Bg", "relative_intensity": null, "raman_active": true, "kinetic_energy": "F 56%, Cl 28%"}, {"frequency_cm-1": 88, "symmetry": "Bu (⊥ b)", "relative_intensity": 0, "raman_active": false, "kinetic_energy": "F 66%", "motion": "turns C₂H₅NF₃ groups"}, {"frequency_cm-1": 90, "symmetry": "Ag", "relative_intensity": null, "raman_active": true, "kinetic_energy": "Cl 38%, F 34%, C 16%"}, {"frequency_cm-1": 94, "symmetry": "Bg", "relative_intensity": null, "raman_active": true, "kinetic_energy": "Cl 62%, F 21%"}, {"frequency_cm-1": 95, "symmetry": "Au (∥ b)", "relative_intensity": 0, "raman_active": false, "kinetic_energy": "F 53%, Cl 23%"}, {"frequency_cm-1": 101, "symmetry": "Ag", "relative_intensity": null, "raman_active": true, "kinetic_energy": "F 41%, Cl 27%"}, {"frequency_cm-1": 102, "symmetry": "Bg", "relative_intensity": null, "raman_active": true, "kinetic_energy": "Cl 31%, F 26%, N 24%", "motion": "turns C₂H₅NF₃ groups"}, {"frequency_cm-1": 107, "symmetry": "Bu (⊥ b)", "relative_intensity": 0, "raman_active": false, "kinetic_energy": "Cl 51%, F 20%"}, {"frequency_cm-1": 107, "symmetry": "Ag", "relative_intensity": null, "raman_active": true, "kinetic_energy": "Cl 44%, F 40%"}, {"frequency_cm-1": 107, "symmetry": "Au (∥ b)", "relative_intensity": 0, "raman_active": false, "kinetic_energy": "Cl 65%"}, {"frequency_cm-1": 114, "symmetry": "Bu (⊥ b)", "relative_intensity": 2, "raman_active": false, "kinetic_energy": "Cl 54%, Cd 33%"}, {"frequency_cm-1": 118, "symmetry": "Bg", "relative_intensity": null, "raman_active": true, "kinetic_energy": "Cl 45%, F 27%"}, {"frequency_cm-1": 119, "symmetry": "Ag", "relative_intensity": null, "raman_active": true, "kinetic_energy": "Cl 72%, F 15%"}, {"frequency_cm-1": 124, "symmetry": "Au (∥ b)", "relative_intensity": 2, "raman_active": false, "kinetic_energy": "F 34%, Cl 30%, C 18%"}, {"frequency_cm-1": 135, "symmetry": "Bu (⊥ b)", "relative_intensity": 0, "raman_active": false, "kinetic_energy": "Cl 69%"}, {"frequency_cm-1": 137, "symmetry": "Ag", "relative_intensity": null, "raman_active": true, "kinetic_energy": "Cl 43%, F 28%"}, {"frequency_cm-1": 138, "symmetry": "Au (∥ b)", "relative_intensity": 0, "raman_active": false, "kinetic_energy": "Cd 61%, Cl 20%"}, {"frequency_cm-1": 141, "symmetry": "Bu (⊥ b)", "relative_intensity": 4, "raman_active": false, "kinetic_energy": "Cl 27%, Cd 25%, F 18%"}, {"frequency_cm-1": 145, "symmetry": "Au (∥ b)", "relative_intensity": 0, "raman_active": false, "kinetic_energy": "Cl 48%, F 19%"}, {"frequency_cm-1": 150, "symmetry": "Bg", "relative_intensity": null, "raman_active": true, "kinetic_energy": "Cl 76%"}, {"frequency_cm-1": 153, "symmetry": "Au (∥ b)", "relative_intensity": 0, "raman_active": false, "kinetic_energy": "Cl 59%, F 26%"}, {"frequency_cm-1": 153, "symmetry": "Ag", "relative_intensity": null, "raman_active": true, "kinetic_energy": "Cl 48%, F 24%"}, {"frequency_cm-1": 156, "symmetry": "Bu (⊥ b)", "relative_intensity": 2, "raman_active": false, "kinetic_energy": "Cl 65%, Cd 18%"}, {"frequency_cm-1": 157, "symmetry": "Bg", "relative_intensity": null, "raman_active": true, "kinetic_energy": "Cl 95%", "motion": "stretches Cd–Cl"}, {"frequency_cm-1": 162, "symmetry": "Bg", "relative_intensity": null, "raman_active": true, "kinetic_energy": "Cl 77%, F 16%"}, {"frequency_cm-1": 169, "symmetry": "Ag", "relative_intensity": null, "raman_active": true, "kinetic_energy": "Cl 98%", "motion": "stretches Cd–Cl"}, {"frequency_cm-1": 202, "symmetry": "Ag", "relative_intensity": null, "raman_active": true, "kinetic_energy": "Cl 75%, N 15%"}, {"frequency_cm-1": 204, "symmetry": "Au (∥ b)", "relative_intensity": 9, "raman_active": false, "kinetic_energy": "N 41%, Cl 35%, H 19%"}, {"frequency_cm-1": 208, "symmetry": "Bu (⊥ b)", "relative_intensity": 1, "raman_active": false, "kinetic_energy": "N 48%, Cl 22%, H 21%"}, {"frequency_cm-1": 211, "symmetry": "Bg", "relative_intensity": null, "raman_active": true, "kinetic_energy": "N 47%, Cl 29%, H 21%"}, {"frequency_cm-1": 213, "symmetry": "Ag", "relative_intensity": null, "raman_active": true, "kinetic_energy": "Cl 34%, N 32%, F 16%"}, {"frequency_cm-1": 228, "symmetry": "Au (∥ b)", "relative_intensity": 1, "raman_active": false, "kinetic_energy": "Cl 65%, Cd 24%", "motion": "stretches Cd–Cl"}, {"frequency_cm-1": 230, "symmetry": "Bu (⊥ b)", "relative_intensity": 2, "raman_active": false, "kinetic_energy": "Cl 89%", "motion": "stretches Cd–Cl"}, {"frequency_cm-1": 231, "symmetry": "Au (∥ b)", "relative_intensity": 0, "raman_active": false, "kinetic_energy": "Cl 76%", "motion": "stretches Cd–Cl"}, {"frequency_cm-1": 233, "symmetry": "Bu (⊥ b)", "relative_intensity": 2, "raman_active": false, "kinetic_energy": "Cl 63%, Cd 22%", "motion": "stretches Cd–Cl"}, {"frequency_cm-1": 249, "symmetry": "Bg", "relative_intensity": null, "raman_active": true, "kinetic_energy": "N 41%, F 29%, H 20%", "motion": "bends C₂H₅NF₃ groups"}, {"frequency_cm-1": 256, "symmetry": "Au (∥ b)", "relative_intensity": 0, "raman_active": false, "kinetic_energy": "N 38%, F 27%, H 17%", "motion": "bends C₂H₅NF₃ groups"}, {"frequency_cm-1": 259, "symmetry": "Bu (⊥ b)", "relative_intensity": 5, "raman_active": false, "kinetic_energy": "N 42%, F 20%, H 19%", "motion": "bends C₂H₅NF₃ groups"}, {"frequency_cm-1": 262, "symmetry": "Ag", "relative_intensity": null, "raman_active": true, "kinetic_energy": "N 38%, F 29%, H 18%", "motion": "bends C₂H₅NF₃ groups"}, {"frequency_cm-1": 267, "symmetry": "Bg", "relative_intensity": null, "raman_active": true, "kinetic_energy": "Cl 98%", "motion": "stretches Cd–Cl"}, {"frequency_cm-1": 353, "symmetry": "Bg", "relative_intensity": null, "raman_active": true, "kinetic_energy": "F 45%, H 41%", "motion": "bends C₂H₅NF₃ groups"}, {"frequency_cm-1": 353, "symmetry": "Bu (⊥ b)", "relative_intensity": 0, "raman_active": false, "kinetic_energy": "F 49%, H 35%, C 15%", "motion": "bends C₂H₅NF₃ groups"}, {"frequency_cm-1": 357, "symmetry": "Au (∥ b)", "relative_intensity": 0, "raman_active": false, "kinetic_energy": "F 45%, H 42%", "motion": "bends C₂H₅NF₃ groups"}, {"frequency_cm-1": 361, "symmetry": "Ag", "relative_intensity": null, "raman_active": true, "kinetic_energy": "F 47%, H 39%", "motion": "bends C₂H₅NF₃ groups"}, {"frequency_cm-1": 385, "symmetry": "Bu (⊥ b)", "relative_intensity": 0, "raman_active": false, "kinetic_energy": "H 89%", "motion": "bends C₂H₅NF₃ groups"}, {"frequency_cm-1": 386, "symmetry": "Bg", "relative_intensity": null, "raman_active": true, "kinetic_energy": "H 82%", "motion": "bends C₂H₅NF₃ groups"}, {"frequency_cm-1": 386, "symmetry": "Ag", "relative_intensity": null, "raman_active": true, "kinetic_energy": "H 83%", "motion": "bends C₂H₅NF₃ groups"}, {"frequency_cm-1": 387, "symmetry": "Au (∥ b)", "relative_intensity": 0, "raman_active": false, "kinetic_energy": "H 79%", "motion": "bends C₂H₅NF₃ groups"}, {"frequency_cm-1": 415, "symmetry": "Au (∥ b)", "relative_intensity": 0, "raman_active": false, "kinetic_energy": "F 56%, N 25%", "motion": "bends C₂H₅NF₃ groups"}, {"frequency_cm-1": 415, "symmetry": "Bu (⊥ b)", "relative_intensity": 3, "raman_active": false, "kinetic_energy": "F 57%, N 25%", "motion": "bends C₂H₅NF₃ groups"}, {"frequency_cm-1": 416, "symmetry": "Bg", "relative_intensity": null, "raman_active": true, "kinetic_energy": "F 57%, N 25%", "motion": "bends C₂H₅NF₃ groups"}, {"frequency_cm-1": 423, "symmetry": "Ag", "relative_intensity": null, "raman_active": true, "kinetic_energy": "F 55%, N 26%", "motion": "bends C₂H₅NF₃ groups"}, {"frequency_cm-1": 530, "symmetry": "Au (∥ b)", "relative_intensity": 0, "raman_active": false, "kinetic_energy": "F 83%", "motion": "bends C₂H₅NF₃ groups"}, {"frequency_cm-1": 532, "symmetry": "Bu (⊥ b)", "relative_intensity": 0, "raman_active": false, "kinetic_energy": "F 83%", "motion": "bends C₂H₅NF₃ groups"}, {"frequency_cm-1": 532, "symmetry": "Bg", "relative_intensity": null, "raman_active": true, "kinetic_energy": "F 83%", "motion": "bends C₂H₅NF₃ groups"}, {"frequency_cm-1": 532, "symmetry": "Ag", "relative_intensity": null, "raman_active": true, "kinetic_energy": "F 84%", "motion": "bends C₂H₅NF₃ groups"}, {"frequency_cm-1": 544, "symmetry": "Bg", "relative_intensity": null, "raman_active": true, "kinetic_energy": "F 73%, C 16%", "motion": "bends C₂H₅NF₃ groups"}, {"frequency_cm-1": 545, "symmetry": "Bu (⊥ b)", "relative_intensity": 1, "raman_active": false, "kinetic_energy": "F 72%, C 17%", "motion": "bends C₂H₅NF₃ groups"}, {"frequency_cm-1": 547, "symmetry": "Ag", "relative_intensity": null, "raman_active": true, "kinetic_energy": "F 72%, C 16%", "motion": "bends C₂H₅NF₃ groups"}, {"frequency_cm-1": 547, "symmetry": "Au (∥ b)", "relative_intensity": 0, "raman_active": false, "kinetic_energy": "F 74%, C 16%", "motion": "bends C₂H₅NF₃ groups"}, {"frequency_cm-1": 641, "symmetry": "Bg", "relative_intensity": null, "raman_active": true, "kinetic_energy": "F 53%, C 33%", "motion": "bends C₂H₅NF₃ groups"}, {"frequency_cm-1": 641, "symmetry": "Bu (⊥ b)", "relative_intensity": 0, "raman_active": false, "kinetic_energy": "F 54%, C 32%", "motion": "bends C₂H₅NF₃ groups"}, {"frequency_cm-1": 644, "symmetry": "Ag", "relative_intensity": null, "raman_active": true, "kinetic_energy": "F 54%, C 32%", "motion": "bends C₂H₅NF₃ groups"}, {"frequency_cm-1": 645, "symmetry": "Au (∥ b)", "relative_intensity": 0, "raman_active": false, "kinetic_energy": "F 53%, C 33%", "motion": "bends C₂H₅NF₃ groups"}, {"frequency_cm-1": 821, "symmetry": "Au (∥ b)", "relative_intensity": 0, "raman_active": false, "kinetic_energy": "F 67%, C 22%"}, {"frequency_cm-1": 821, "symmetry": "Bg", "relative_intensity": null, "raman_active": true, "kinetic_energy": "F 67%, C 22%"}, {"frequency_cm-1": 821, "symmetry": "Bu (⊥ b)", "relative_intensity": 0, "raman_active": false, "kinetic_energy": "F 67%, C 21%"}, {"frequency_cm-1": 822, "symmetry": "Ag", "relative_intensity": null, "raman_active": true, "kinetic_energy": "F 67%, C 22%"}, {"frequency_cm-1": 885, "symmetry": "Bu (⊥ b)", "relative_intensity": 1, "raman_active": false, "kinetic_energy": "H 62%, C 22%", "motion": "bends C₂H₅NF₃ groups"}, {"frequency_cm-1": 886, "symmetry": "Bg", "relative_intensity": null, "raman_active": true, "kinetic_energy": "H 61%, C 23%, F 15%", "motion": "bends C₂H₅NF₃ groups"}, {"frequency_cm-1": 886, "symmetry": "Au (∥ b)", "relative_intensity": 0, "raman_active": false, "kinetic_energy": "H 62%, C 22%, F 15%", "motion": "bends C₂H₅NF₃ groups"}, {"frequency_cm-1": 888, "symmetry": "Ag", "relative_intensity": null, "raman_active": true, "kinetic_energy": "H 64%, C 22%", "motion": "bends C₂H₅NF₃ groups"}, {"frequency_cm-1": 1034, "symmetry": "Bg", "relative_intensity": null, "raman_active": true, "kinetic_energy": "C 40%, N 30%, H 27%", "motion": "stretches C–N"}, {"frequency_cm-1": 1034, "symmetry": "Au (∥ b)", "relative_intensity": 0, "raman_active": false, "kinetic_energy": "C 40%, N 30%, H 27%", "motion": "stretches C–N"}, {"frequency_cm-1": 1035, "symmetry": "Bu (⊥ b)", "relative_intensity": 4, "raman_active": false, "kinetic_energy": "C 40%, N 30%, H 27%", "motion": "stretches C–N"}, {"frequency_cm-1": 1037, "symmetry": "Ag", "relative_intensity": null, "raman_active": true, "kinetic_energy": "C 41%, N 29%, H 28%", "motion": "stretches C–N"}, {"frequency_cm-1": 1050, "symmetry": "Bu (⊥ b)", "relative_intensity": 4, "raman_active": false, "kinetic_energy": "H 53%, C 31%", "motion": "bends C₂H₅NF₃ groups"}, {"frequency_cm-1": 1054, "symmetry": "Bg", "relative_intensity": null, "raman_active": true, "kinetic_energy": "H 56%, C 28%", "motion": "bends C₂H₅NF₃ groups"}, {"frequency_cm-1": 1057, "symmetry": "Au (∥ b)", "relative_intensity": 19, "raman_active": false, "kinetic_energy": "H 57%, C 27%", "motion": "bends C₂H₅NF₃ groups"}, {"frequency_cm-1": 1060, "symmetry": "Ag", "relative_intensity": null, "raman_active": true, "kinetic_energy": "H 57%, C 27%", "motion": "bends C₂H₅NF₃ groups"}, {"frequency_cm-1": 1114, "symmetry": "Bu (⊥ b)", "relative_intensity": 15, "raman_active": false, "kinetic_energy": "H 42%, C 36%"}, {"frequency_cm-1": 1115, "symmetry": "Bg", "relative_intensity": null, "raman_active": true, "kinetic_energy": "C 40%, H 38%"}, {"frequency_cm-1": 1119, "symmetry": "Ag", "relative_intensity": null, "raman_active": true, "kinetic_energy": "H 43%, C 35%"}, {"frequency_cm-1": 1122, "symmetry": "Au (∥ b)", "relative_intensity": 5, "raman_active": false, "kinetic_energy": "H 46%, C 33%"}, {"frequency_cm-1": 1193, "symmetry": "Bg", "relative_intensity": null, "raman_active": true, "kinetic_energy": "C 53%, H 29%"}, {"frequency_cm-1": 1194, "symmetry": "Bu (⊥ b)", "relative_intensity": 10, "raman_active": false, "kinetic_energy": "C 51%, H 34%"}, {"frequency_cm-1": 1195, "symmetry": "Au (∥ b)", "relative_intensity": 2, "raman_active": false, "kinetic_energy": "C 57%, H 25%", "motion": "stretches C–F antisymmetrically"}, {"frequency_cm-1": 1198, "symmetry": "Ag", "relative_intensity": null, "raman_active": true, "kinetic_energy": "C 55%, H 30%"}, {"frequency_cm-1": 1202, "symmetry": "Bu (⊥ b)", "relative_intensity": 16, "raman_active": false, "kinetic_energy": "C 56%, H 32%"}, {"frequency_cm-1": 1208, "symmetry": "Bg", "relative_intensity": null, "raman_active": true, "kinetic_energy": "C 54%, H 36%", "motion": "bends C₂H₅NF₃ groups"}, {"frequency_cm-1": 1211, "symmetry": "Au (∥ b)", "relative_intensity": 4, "raman_active": false, "kinetic_energy": "C 56%, H 33%"}, {"frequency_cm-1": 1216, "symmetry": "Ag", "relative_intensity": null, "raman_active": true, "kinetic_energy": "C 54%, H 33%", "motion": "bends C₂H₅NF₃ groups"}, {"frequency_cm-1": 1249, "symmetry": "Bu (⊥ b)", "relative_intensity": 14, "raman_active": false, "kinetic_energy": "C 65%, H 24%"}, {"frequency_cm-1": 1256, "symmetry": "Bg", "relative_intensity": null, "raman_active": true, "kinetic_energy": "C 66%, H 23%"}, {"frequency_cm-1": 1261, "symmetry": "Ag", "relative_intensity": null, "raman_active": true, "kinetic_energy": "C 66%, H 24%"}, {"frequency_cm-1": 1269, "symmetry": "Au (∥ b)", "relative_intensity": 0, "raman_active": false, "kinetic_energy": "C 69%, H 21%"}, {"frequency_cm-1": 1345, "symmetry": "Bg", "relative_intensity": null, "raman_active": true, "kinetic_energy": "H 82%", "motion": "bends C₂H₅NF₃ groups"}, {"frequency_cm-1": 1346, "symmetry": "Au (∥ b)", "relative_intensity": 2, "raman_active": false, "kinetic_energy": "H 82%", "motion": "bends C₂H₅NF₃ groups"}, {"frequency_cm-1": 1352, "symmetry": "Bu (⊥ b)", "relative_intensity": 0, "raman_active": false, "kinetic_energy": "H 81%", "motion": "bends C₂H₅NF₃ groups"}, {"frequency_cm-1": 1358, "symmetry": "Ag", "relative_intensity": null, "raman_active": true, "kinetic_energy": "H 78%", "motion": "bends C₂H₅NF₃ groups"}, {"frequency_cm-1": 1435, "symmetry": "Bu (⊥ b)", "relative_intensity": 5, "raman_active": false, "kinetic_energy": "H 53%, C 43%", "motion": "bends C₂H₅NF₃ groups"}, {"frequency_cm-1": 1437, "symmetry": "Bg", "relative_intensity": null, "raman_active": true, "kinetic_energy": "H 53%, C 42%", "motion": "bends C₂H₅NF₃ groups"}, {"frequency_cm-1": 1438, "symmetry": "Au (∥ b)", "relative_intensity": 0, "raman_active": false, "kinetic_energy": "H 53%, C 42%", "motion": "bends C₂H₅NF₃ groups"}, {"frequency_cm-1": 1438, "symmetry": "Ag", "relative_intensity": null, "raman_active": true, "kinetic_energy": "H 52%, C 44%", "motion": "bends C₂H₅NF₃ groups"}, {"frequency_cm-1": 1470, "symmetry": "Bu (⊥ b)", "relative_intensity": 0, "raman_active": false, "kinetic_energy": "H 93%", "motion": "bends C₂H₅NF₃ groups"}, {"frequency_cm-1": 1470, "symmetry": "Ag", "relative_intensity": null, "raman_active": true, "kinetic_energy": "H 93%", "motion": "bends C₂H₅NF₃ groups"}, {"frequency_cm-1": 1477, "symmetry": "Au (∥ b)", "relative_intensity": 0, "raman_active": false, "kinetic_energy": "H 93%", "motion": "bends C₂H₅NF₃ groups"}, {"frequency_cm-1": 1477, "symmetry": "Bg", "relative_intensity": null, "raman_active": true, "kinetic_energy": "H 93%", "motion": "bends C₂H₅NF₃ groups"}, {"frequency_cm-1": 1528, "symmetry": "Bg", "relative_intensity": null, "raman_active": true, "kinetic_energy": "H 87%", "motion": "bends C₂H₅NF₃ groups"}, {"frequency_cm-1": 1529, "symmetry": "Ag", "relative_intensity": null, "raman_active": true, "kinetic_energy": "H 87%", "motion": "bends C₂H₅NF₃ groups"}, {"frequency_cm-1": 1534, "symmetry": "Bu (⊥ b)", "relative_intensity": 5, "raman_active": false, "kinetic_energy": "H 87%", "motion": "bends C₂H₅NF₃ groups"}, {"frequency_cm-1": 1535, "symmetry": "Au (∥ b)", "relative_intensity": 0, "raman_active": false, "kinetic_energy": "H 87%", "motion": "bends C₂H₅NF₃ groups"}, {"frequency_cm-1": 1614, "symmetry": "Bu (⊥ b)", "relative_intensity": 2, "raman_active": false, "kinetic_energy": "H 97%", "motion": "bends C₂H₅NF₃ groups"}, {"frequency_cm-1": 1616, "symmetry": "Ag", "relative_intensity": null, "raman_active": true, "kinetic_energy": "H 97%", "motion": "bends C₂H₅NF₃ groups"}, {"frequency_cm-1": 1623, "symmetry": "Bg", "relative_intensity": null, "raman_active": true, "kinetic_energy": "H 98%", "motion": "bends C₂H₅NF₃ groups"}, {"frequency_cm-1": 1624, "symmetry": "Au (∥ b)", "relative_intensity": 0, "raman_active": false, "kinetic_energy": "H 98%", "motion": "bends C₂H₅NF₃ groups"}, {"frequency_cm-1": 1637, "symmetry": "Ag", "relative_intensity": null, "raman_active": true, "kinetic_energy": "H 97%", "motion": "bends C₂H₅NF₃ groups"}, {"frequency_cm-1": 1639, "symmetry": "Bu (⊥ b)", "relative_intensity": 1, "raman_active": false, "kinetic_energy": "H 97%", "motion": "bends C₂H₅NF₃ groups"}, {"frequency_cm-1": 1643, "symmetry": "Au (∥ b)", "relative_intensity": 0, "raman_active": false, "kinetic_energy": "H 97%", "motion": "bends C₂H₅NF₃ groups"}, {"frequency_cm-1": 1644, "symmetry": "Bg", "relative_intensity": null, "raman_active": true, "kinetic_energy": "H 97%", "motion": "bends C₂H₅NF₃ groups"}, {"frequency_cm-1": 3052, "symmetry": "Bu (⊥ b)", "relative_intensity": 5, "raman_active": false, "kinetic_energy": "H 93%", "motion": "stretches N–H"}, {"frequency_cm-1": 3053, "symmetry": "Ag", "relative_intensity": null, "raman_active": true, "kinetic_energy": "H 92%", "motion": "stretches N–H"}, {"frequency_cm-1": 3063, "symmetry": "Au (∥ b)", "relative_intensity": 100, "raman_active": false, "kinetic_energy": "H 93%", "motion": "stretches N–H"}, {"frequency_cm-1": 3064, "symmetry": "Bg", "relative_intensity": null, "raman_active": true, "kinetic_energy": "H 94%", "motion": "stretches N–H"}, {"frequency_cm-1": 3082, "symmetry": "Bu (⊥ b)", "relative_intensity": 2, "raman_active": false, "kinetic_energy": "H 95%", "motion": "stretches C–H symmetrically"}, {"frequency_cm-1": 3082, "symmetry": "Ag", "relative_intensity": null, "raman_active": true, "kinetic_energy": "H 95%", "motion": "stretches C–H symmetrically"}, {"frequency_cm-1": 3082, "symmetry": "Au (∥ b)", "relative_intensity": 9, "raman_active": false, "kinetic_energy": "H 95%", "motion": "stretches C–H symmetrically"}, {"frequency_cm-1": 3082, "symmetry": "Bg", "relative_intensity": null, "raman_active": true, "kinetic_energy": "H 95%", "motion": "stretches C–H symmetrically"}, {"frequency_cm-1": 3129, "symmetry": "Bg", "relative_intensity": null, "raman_active": true, "kinetic_energy": "H 94%", "motion": "stretches N–H"}, {"frequency_cm-1": 3136, "symmetry": "Au (∥ b)", "relative_intensity": 16, "raman_active": false, "kinetic_energy": "H 94%", "motion": "stretches N–H"}, {"frequency_cm-1": 3139, "symmetry": "Bu (⊥ b)", "relative_intensity": 46, "raman_active": false, "kinetic_energy": "H 94%", "motion": "stretches N–H"}, {"frequency_cm-1": 3139, "symmetry": "Ag", "relative_intensity": null, "raman_active": true, "kinetic_energy": "H 94%", "motion": "stretches N–H"}, {"frequency_cm-1": 3144, "symmetry": "Bu (⊥ b)", "relative_intensity": 0, "raman_active": false, "kinetic_energy": "H 90%", "motion": "stretches C–H antisymmetrically"}, {"frequency_cm-1": 3144, "symmetry": "Ag", "relative_intensity": null, "raman_active": true, "kinetic_energy": "H 90%", "motion": "stretches C–H antisymmetrically"}, {"frequency_cm-1": 3145, "symmetry": "Bg", "relative_intensity": null, "raman_active": true, "kinetic_energy": "H 90%", "motion": "stretches C–H antisymmetrically"}, {"frequency_cm-1": 3145, "symmetry": "Au (∥ b)", "relative_intensity": 2, "raman_active": false, "kinetic_energy": "H 90%", "motion": "stretches C–H antisymmetrically"}, {"frequency_cm-1": 3194, "symmetry": "Bu (⊥ b)", "relative_intensity": 70, "raman_active": false, "kinetic_energy": "H 93%", "motion": "stretches N–H"}, {"frequency_cm-1": 3194, "symmetry": "Ag", "relative_intensity": null, "raman_active": true, "kinetic_energy": "H 93%", "motion": "stretches N–H"}, {"frequency_cm-1": 3203, "symmetry": "Au (∥ b)", "relative_intensity": 1, "raman_active": false, "kinetic_energy": "H 93%", "motion": "stretches N–H antisymmetrically"}, {"frequency_cm-1": 3203, "symmetry": "Bg", "relative_intensity": null, "raman_active": true, "kinetic_energy": "H 93%", "motion": "stretches N–H antisymmetrically"}]}, "ground_state": {"method": "r²SCAN+rVV10", "program": "dft", "energy_above_hull_meV_per_atom": 91, "magnetic_order": "none"}, "notes_on_the_results": {"notes": ["The Born charges, as means over directions and each element's atoms, are −0.74 for N, 0.37 for H, 2.31 for Cd, 1.15 for C, −1.18 for Cl and −0.73 for F. A line's dipole needn't follow from the mean Born charges, since their principal values run from 0.04 to 1.31 for H, from −0.16 to 2.49 for C, from −1.88 to −0.69 for Cl and from −1.48 to −0.34 for F.", "The polar mode at 17 cm⁻¹ is so soft that a small error in the forces would move it far.", "The lowest vibration at Γ, at 17 cm⁻¹, is too near zero to tell whether the crystal would distort.", "The remaining notes are on the crystal's structure and ground state.", "Its volume ends 7% smaller than in the measured structure from which it began. The calculation leaves out thermal and zero-point expansion."]}, "run_times": {"this_property": ["r²SCAN+rVV10 finite-difference Γ-point phonons with their ground state (54 atoms, 25 k-points): 10 min on 16 vCPUs (AMD EPYC).", "r²SCAN DFPT permittivity and Born charges with their ground state (54 atoms, 25 k-points, further k-points of its own for the field's response): 24 s on 16 vCPUs (AMD EPYC).", "Together these used 2.8 vCPU-hours."]}}